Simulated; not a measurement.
{"formula": "RbLiNpS3", "space_group": "Cmcm", "property": "band gap", "method": {"name": "HSE06, without phonons or spin–orbit coupling", "program": "dft", "known_error": "We have no test on such magnets, and in our tests on four magnetic dioxides of actinides HSE06 missed the measured gap by 0.3 eV on average."}, "notes": ["Whether the gap is direct is judged in the zone of the magnetic cell, which is twice as large as the crystal's primitive cell and folds its bands.", "Spin–orbit coupling, which is left out, splits a partly filled f shell, and may change this gap markedly.", "The remaining notes are on the crystal's structure and ground state.", "A partly filled 5f shell has several states in r²SCAN, and a calculation can end in one that is up to 0.1 eV per atom above the lowest, with another gap and another ranking of the magnetic orders.", "The ground state's moments on neptunium are the spins alone, without the orbital moments that spin–orbit coupling brings. The real moments on neptunium, and their order, may be quite different, or they may vanish.", "r²SCAN puts the filled 5f levels of neptunium too high and the empty ones too low, so the real gap may be much wider than r²SCAN's.", "r²SCAN+rVV10 can choose the wrong magnetic order, or give one to a crystal that really has none."], "structure": {"cell": {"a": 4.079, "b": 14.027, "c": 10.49}, "sites": [["Rb", "4c", 0, 0.2611, 0.25], ["Li", "4c", 0, 0.5401, 0.25], ["Np", "4a", 0, 0, 0], ["S", "4c", 0, 0.95, 0.25], ["S", "8f", 0, 0.3788, 0.5507]], "relaxed_in": "r²SCAN+rVV10", "starting_structure": "a calculated one from the Open Quantum Materials Database"}, "values": {"band_gap_eV": 2.71, "gap_type": "indirect", "least_direct_gap_eV": 2.8, "band_gap_with_spin_orbit_eV": null}, "ground_state": {"method": "r²SCAN+rVV10", "program": "dft", "energy_above_hull_meV_per_atom": 0, "band_gap_eV": 1.26, "band_gap_with_spin_orbit_eV": 1.16, "magnetic_order": "antiferromagnetic"}, "notes_on_the_results": {"notes": ["HSE06 with spin–orbit coupling isn't set up here for magnets. The change that the coupling makes in r²SCAN+rVV10 would leave a gap of 2.61 eV, but what it does to this partly filled shell there needn't hold in HSE06."]}, "run_times": {"this_property": ["HSE06 single point with band energies, 2 runs (24 atoms, 15 k-points, bands at 6 k-points, spin-polarised): 15 to 28 min each on 32 vCPUs (Intel Xeon).", "PBEsol+U single point, 2 runs (24 atoms, 6 k-points, spin-polarised): 24 s to 3.5 min each on 4 vCPUs (Intel Xeon).", "PBEsol+U search for the lowest filling of the orbitals (24 atoms, 6 k-points, spin-polarised, light settings): 5.1 min on 4 vCPUs (Intel Xeon).", "Together these used 23 vCPU-hours."]}}